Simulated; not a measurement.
{"formula": "La3FeBr3", "space_group": "P2_1/m", "property": "a calculation that gave no result", "of": {"calculation": "a Mössbauer calculation", "settings": {"element": "Fe"}}, "method": {"name": "a Mössbauer calculation, for the crystal as relaxed in r²SCAN+rVV10", "program": "dft"}, "notes": ["The remaining notes are on the crystal's structure and ground state.", "Without a U, the gap in r²SCAN+rVV10 of a compound with moments on an open d shell can be several times too narrow.", "r²SCAN+rVV10 can choose the wrong magnetic order, or give one to a crystal that really has none.", "r²SCAN puts the magnetic metals Cr, Fe and Co too low in energy beside many of their compounds, so this crystal's energy above the hull may be too high."], "caution": "The crystal's structure or ground state is in some doubt; see the notes after the results.", "structure": {"cell": {"a": 9.076, "b": 4.233, "c": 11.525, "beta": 94.38}, "sites": [["La", "2e", 0.098, 0.25, 0.3958], ["La", "2e", 0.1276, 0.25, 0.8411], ["La", "2e", 0.6569, 0.25, 0.3577], ["Fe", "2e", 0.1302, 0.25, 0.6527], ["Br", "2e", 0.1246, 0.25, 0.1225], ["Br", "2e", 0.6202, 0.25, 0.6279], ["Br", "2e", 0.6285, 0.25, 0.0991]], "relaxed_in": "r²SCAN+rVV10", "starting_structure": "a calculated one from the Alexandria database"}, "ground_state": {"method": "r²SCAN+rVV10", "program": "dft", "energy_above_hull_meV_per_atom": 63, "magnetic_order": "antiferromagnetic"}, "notes_on_the_results": {"notes": ["The electrons settled in another state when they were calculated again.", "The remaining notes are on the crystal's structure and ground state.", "In its magnetic order, a distortion shifts atoms by up to 0.02 Å, which is averaged out in the structure that is given."]}, "run_times": {"this_calculation": ["r²SCAN+rVV10 single point with electric field gradients (28 atoms, 48 k-points, spin-polarised): 18 min on 32 vCPUs (Intel Xeon).", "r²SCAN+rVV10 single point with electric field gradients, 2 runs (28 atoms, 48 k-points, spin-polarised): 7.2 to 8.2 min each on 16 vCPUs (Intel Xeon).", "Together these used 14 vCPU-hours."]}}